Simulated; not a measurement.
{"formula": "Cs2RbLuF6", "space_group": "Fm-3m", "property": "band gap under pressure", "method": {"name": "r²SCAN, from cells of slightly less and more volume with the shape and atoms relaxed, at 0 K", "program": "dft", "known_error": "In our tests of r²SCAN on nine mostly stiff crystals without moments, the gap's dE/d ln V was on average 1.0 eV from the measured one and its dE/dP 7 meV per GPa, though a soft crystal's error per GPa can be many times that."}, "notes": ["The remaining notes are on the crystal's structure and ground state.", "r²SCAN puts Lu's filled 4f levels above fluorine's 2p band, so a fluoride's gap can be too narrow in r²SCAN. In our tests two Lu fluorides' gaps lay 1.2 to 1.3 eV under those with Y in place of Lu, against 0.2 to 0.3 in HSE06.", "The gap of a halide in r²SCAN is typically 25 to 35% too narrow, by our tests."], "caution": "The crystal's structure or ground state is in some doubt; see the notes after the results.", "structure": {"cell": {"a": 9.575}, "sites": [["Cs", "8c", 0.25, 0.25, 0.25], ["Rb", "4a", 0, 0, 0], ["Lu", "4b", 0.5, 0.5, 0.5], ["F", "24e", 0.278, 0, 0]], "relaxed_in": "r²SCAN", "starting_structure": "a calculated one from the Open Quantum Materials Database"}, "values": {"gap_slope_with_pressure_meV_per_GPa": 74.9, "gap_slope_with_log_volume_eV": -2.5, "least_direct_gap_slope_with_log_volume_eV": -2.5, "hydrostatic_bulk_modulus_GPa": 33.5}, "ground_state": {"method": "r²SCAN", "program": "dft", "energy_above_hull_meV_per_atom": 7, "band_gap_eV": 5.96, "magnetic_order": "none"}, "notes_on_the_results": {"notes": ["With 2% less and more volume (steps of 0.02 in ln V), and the shape and atoms relaxed, the pressure changes by +0.71 and −0.63 GPa, which is a bulk modulus of 33.5 GPa.", "The r²SCAN gap changes by +49 meV when squeezed and by −51 meV when stretched, so dE/d ln V is −2.50 eV and dE/dP is 74.9 meV per GPa.", "The gap stays direct, so the least direct gap has nearly the same slope.", "The remaining notes are on the crystal's structure and ground state.", "The crystal lies 7 meV per atom above another structure of this formula, one from our own calculations in space group R-3."]}, "run_times": {"this_property": ["r²SCAN relaxation in a fixed cell, 3 runs (10 atoms, 6×6×6 k-mesh): from 9 s (1 step) to 21 s (3 steps) on 4 vCPUs (Intel Xeon), summing to 44 s.", "r²SCAN single point with band energies, 3 runs (10 atoms, 4×4×4 k-mesh, bands at 22 k-points): 8 to 11 s each on 4 vCPUs (Intel Xeon), summing to 29 s.", "Together these used 4.9 vCPU-minutes."]}}